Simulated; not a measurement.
{"material": "amorphous Al₀.₆Ta₀.₄O₁.₉ on monolayer WSe₂", "family": "amorphous insulators on monolayer channels", "design": {"channel": "WSe2", "host": "Al", "guest": "Ta", "share": 0.4, "nitrogen": 0}, "what": "one periodic stack of amorphous Al₀.₆Ta₀.₄O₁.₉ and monolayer WSe₂, with two interfaces", "formula": "Al26Ta18W12H8O88Se24", "method": "A stack is periodic, with one perfect trigonal prismatic sheet of 12 formula units between the two faces of a film of the insulator. The film was melted and quenched alone by the learned potential PET-MAD, with every mass set to 25 u, and four hydrogens on each face, which extra anions balance (two H₂O in an oxide). Restraints kept it within 21 Å, the anions apart, and each hydrogen on an anion near its face. That potential, with D3's dispersion, laid the sheet on the film and set the stack's height. Then r²SCAN+rVV10 relaxed its atoms for up to about eight steps at Γ, and r²SCAN at one other k-point lined up the sheet and the film's middle by the potentials at their atoms. The insulator's edges are medians over 6 cells of the glass alone, which PET-MAD quenched and r²SCAN relaxed. They are from PBE0 with 1/ε∞ of exact exchange, in one snapshot of PET-MAD's zero-point and 300 K vibrations. The sheet is cut from the 2H crystal, as r²SCAN+rVV10 relaxes that. Its edges are the free sheet's in HSE06, each moved as spin–orbit coupling moves r²SCAN's. The code is our DFT code, but for the crystal, the spin–orbit shifts and the glass's ε∞, which are VASP's.", "check_against_measurements": {"summary": "This method failed its check, against 20 barriers for holes by photoemission on MoS₂ and WS₂ of one or more layers. A change of insulator was 1.31 eV off (root mean square), where 0.5 was allowed and predicting no change gives 1.28. The values were 1.0 eV off, and the worst, one each of TiO₂ and ZnO, 2.5 eV. Three changes of channel on silica were 0.95 eV off, against 0.57. Six conduction edges by internal photoemission were from 0.4 eV too low to 1.4 eV too high. These figures are from before hydrogen was tethered to the anions in the melt. The channel's gap, which the barrier for electrons subtracts, is unchecked, as are the density, the permittivity and the bonds.", "properties": {}}, "caveats": ["The barriers rest on the dipoles of the film's faces, which the potential and the assumed amount of hydrogen set, and the standard errors leave that out. The potential feels no long-range field, and nothing keeps a film unpolarised. So a stack's barriers are for the film's middle, between faces whose own can differ by 2 eV. An insulator that is grown on a sheet may meet it quite differently, and its screening of the sheet's gap isn't included.", "A stack has a gap if r²SCAN gives it over 0.3 eV at its one k-point. The others are averaged in, and the mean is unsound if they are the majority.", "By our own rule, a cell is partly crystallised if its cations' strongest Bragg peak is over half a perfect crystal's. Glassy ones have 0.15 to 0.4 of it, and some lie between.", "The hybrid's gaps of these glasses can miss those of real films by about 2 eV either way. Silica's is 9.9 eV against a measured 8.9 (Afanas'ev and Stesmans, 2000).", "The quick quench leaves defects in some films, such as molecules of water, or silicon with under four anions."], "this_stack": {"electron_barrier_ev": 0.778, "hole_barrier_ev": 3.947, "r2scan_gap_at_one_k_point_ev": 1.996}, "mean_of_all_stacks": {"electron_barrier_ev": 0.874, "hole_barrier_ev": 3.851, "percent_with_a_gap": 100.0}, "partly_crystallised": false, "strongest_bragg_peak_of_the_cations": 0.221, "closest_pair_across_without_hydrogen": {"atoms": "Se–O", "angstrom": 3.14}, "hydrogens_on_no_anion": 0, "oxygens_with_two_or_more_hydrogens": 0, "quench_ps": 14.4, "structure_from_learned_potential": {"lattice_angstrom": [[11.424, 0.0, 0.0], [-5.712, 9.894, 0.0], [0.0, 0.0, 27.024]], "sites_fractional": [["W", 0.1652, 0.6638, 0.0621], ["Se", 0.8313, 0.3302, 0.0007], ["Se", 0.8318, 0.3294, 0.1228], ["W", 0.3322, 0.9967, 0.0625], ["Se", 0.9981, 0.6632, 0.0008], ["Se", 0.9983, 0.6627, 0.1239], ["W", 0.1645, 0.1643, 0.062], ["Se", 0.8323, 0.8294, 0.0003], ["Se", 0.8309, 0.8298, 0.1236], ["W", 0.3313, 0.4965, 0.0613], ["Se", 0.9985, 0.1635, 1.0], ["Se", 0.9978, 0.1639, 0.1235], ["W", 0.4969, 0.8288, 0.0616], ["Se", 0.1653, 0.4975, 0.0002], ["Se", 0.165, 0.4965, 0.123], ["W", 0.4983, 0.3305, 0.062], ["Se", 0.1645, 0.9964, 0.0018], ["Se", 0.1649, 0.9972, 0.1237], ["W", 0.6654, 0.6631, 0.0619], ["Se", 0.3316, 0.3295, 0.0002], ["Se", 0.3315, 0.3309, 0.1231], ["W", 0.833, 0.9966, 0.0615], ["Se", 0.499, 0.6635, 0.0001], ["Se", 0.4973, 0.662, 0.1227], ["W", 0.6644, 0.1639, 0.0614], ["Se", 0.3315, 0.8308, 0.0006], ["Se", 0.3316, 0.8295, 0.1238], ["W", 0.8315, 0.4971, 0.0622], ["Se", 0.4973, 0.1631, 0.0004], ["Se", 0.4993, 0.1644, 0.1235], ["W", 0.9973, 0.8289, 0.0625], ["Se", 0.6652, 0.4966, 0.0004], ["Se", 0.6648, 0.4966, 0.1236], ["W", 0.9986, 0.3299, 0.0616], ["Se", 0.6651, 0.9964, 0.0002], ["Se", 0.6645, 0.9964, 0.1217], ["O", 0.9947, 0.2954, 0.5147], ["O", 0.2396, 0.4813, 0.8611], ["O", 0.4007, 0.1425, 0.6039], ["O", 0.067, 0.585, 0.4001], ["Ta", 0.6643, 0.2706, 0.8301], ["O", 0.1943, 0.357, 0.7553], ["O", 0.6794, 0.6428, 0.8124], ["O", 0.0019, 0.3978, 0.2234], ["Al", 0.04, 0.2821, 0.3316], ["O", 0.4742, 0.3225, 0.2208], ["O", 0.8792, 0.1227, 0.5948], ["Al", 0.9174, 0.5469, 0.7789], ["O", 0.2352, 0.2118, 0.8442], ["O", 0.3441, 0.2761, 0.5268], ["Al", 0.1174, 0.4184, 0.6353], ["O", 0.6664, 0.1958, 0.7703], ["O", 0.2681, 0.028, 0.7847], ["O", 0.9319, 0.8661, 0.8595], ["O", 0.0865, 0.1638, 0.3144], ["O", 0.7463, 0.2202, 0.8788], ["O", 0.8054, 0.6333, 0.251], ["O", 0.1562, 0.6726, 0.4995], ["O", 0.8677, 0.4854, 0.7199], ["Ta", 0.9921, 0.9771, 0.3232], ["Al", 0.1279, 0.7851, 0.6384], ["O", 0.1873, 0.728, 0.8899], ["Ta", 0.4408, 0.0029, 0.5969], ["Al", 0.7008, 0.9375, 0.2662], ["O", 0.1768, 0.6957, 0.2535], ["O", 0.5954, 0.9381, 0.3125], ["O", 0.95, 0.8981, 0.4992], ["O", 0.4344, 0.4789, 0.4635], ["O", 0.1664, 0.9771, 0.442], ["O", 0.5018, 0.5262, 0.6034], ["O", 0.7385, 0.3416, 0.2396], ["O", 0.1391, 0.2748, 0.6478], ["Ta", 0.2856, 0.055, 0.7173], ["O", 0.6802, 0.9275, 0.5251], ["O", 0.7589, 0.5334, 0.6292], ["O", 0.7655, 0.0543, 0.6922], ["Al", 0.2701, 0.3596, 0.6967], ["O", 0.6637, 0.7428, 0.446], ["Ta", 0.4888, 0.013, 0.3258], ["O", 0.3062, 0.8859, 0.3321], ["Ta", 0.0639, 0.4942, 0.5247], ["O", 0.449, 0.4569, 0.8006], ["Ta", 0.6539, 0.5225, 0.5755], ["O", 0.0065, 0.3087, 0.3937], ["O", 0.961, 0.958, 0.3894], ["Al", 0.0356, 0.023, 0.4481], ["O", 0.7131, 0.2753, 0.6612], ["O", 0.6195, 0.8139, 0.2222], ["O", 0.1235, 0.4565, 0.3183], ["O", 0.2739, 0.5218, 0.6671], ["O", 0.4352, 0.9408, 0.5303], ["O", 0.2854, 0.2133, 0.7045], ["Al", 0.278, 0.14, 0.5648], ["Al", 0.6159, 0.2398, 0.7145], ["O", 0.5923, 0.7769, 0.6738], ["O", 0.6016, 0.3811, 0.7357], ["Al", 0.6296, 0.3277, 0.3741], ["O", 0.1513, 0.9017, 0.6869], ["O", 0.9253, 0.962, 0.6591], ["O", 0.4595, 0.0948, 0.7011], ["Ta", 0.4516, 0.6371, 0.6386], ["O", 0.0774, 0.8853, 0.2986], ["O", 0.637, 0.3797, 0.5382], ["O", 0.6346, 0.3857, 0.3122], ["Al", 0.1665, 0.8006, 0.2947], ["O", 0.9482, 0.5311, 0.3044], ["Al", 0.7731, 0.3548, 0.5261], ["O", 0.5676, 0.1496, 0.3715], ["Al", 0.5676, 0.2792, 0.2581], ["Al", 0.7922, 0.4938, 0.2792], ["Ta", 0.3048, 0.9693, 0.4729], ["O", 0.4927, 0.1063, 0.2699], ["O", 0.3263, 0.8495, 0.43], ["O", 0.4149, 0.7091, 0.4836], ["O", 0.3679, 0.6289, 0.3974], ["Ta", 0.7772, 0.9004, 0.6993], ["O", 0.8335, 0.9228, 0.2904], ["Ta", 0.8824, 0.4691, 0.6519], ["Ta", 0.118, 0.5527, 0.8664], ["O", 0.4846, 0.2092, 0.848], ["Ta", 0.3737, 0.2993, 0.4571], ["O", 0.3046, 0.8534, 0.6272], ["O", 0.7353, 0.6981, 0.7221], ["O", 0.165, 0.4715, 0.4672], ["O", 0.4544, 0.739, 0.5866], ["O", 0.955, 0.7159, 0.78], ["O", 0.7258, 0.1857, 0.5171], ["Ta", 0.2465, 0.6544, 0.4344], ["O", 0.0612, 0.6109, 0.6513], ["O", 0.1646, 0.4997, 0.5792], ["O", 0.2236, 0.9754, 0.5367], ["O", 0.7792, 0.4529, 0.8201], ["O", 0.8669, 0.6691, 0.4405], ["O", 0.4548, 0.5001, 0.7022], ["Al", 0.0606, 0.2871, 0.4525], ["O", 0.8962, 0.4366, 0.5737], ["O", 0.8796, 0.2615, 0.3126], ["Al", 0.0827, 0.5251, 0.2667], ["O", 0.8497, 0.9328, 0.7648], ["Ta", 0.5914, 0.5329, 0.7485], ["Al", 0.8512, 0.2778, 0.2494], ["O", 0.9282, 0.0979, 0.4659], ["O", 0.4268, 0.1477, 0.4678], ["O", 0.0202, 0.785, 0.5941], ["O", 0.1037, 0.0724, 0.5805], ["Al", 0.045, 0.9033, 0.5519], ["O", 0.9771, 0.4361, 0.9014], ["O", 0.1767, 0.217, 0.4425], ["O", 0.7706, 0.0994, 0.2321], ["Al", 0.7774, 0.1637, 0.6429], ["Al", 0.9615, 0.4307, 0.3571], ["O", 0.2183, 0.9722, 0.8841], ["O", 0.0564, 0.5426, 0.8029], ["O", 0.7412, 0.6676, 0.5361], ["O", 0.807, 0.4156, 0.388], ["O", 0.613, 0.0487, 0.6149], ["Al", 0.3076, 0.1057, 0.8424], ["Ta", 0.8277, 0.1026, 0.5235], ["O", 0.8952, 0.4557, 0.4828], ["Al", 0.7981, 0.7445, 0.4747], ["Al", 0.4933, 0.6452, 0.4429], ["Al", 0.503, 0.8264, 0.5284], ["O", 0.9463, 0.3352, 0.6529], ["Ta", 0.8492, 0.7855, 0.7995], ["Al", 0.0178, 0.1136, 0.6241], ["Al", 0.9078, 0.5507, 0.43], ["O", 0.5032, 0.3385, 0.406], ["Ta", 0.2711, 0.3728, 0.8163], ["H", 0.7422, 0.077, 0.1977], ["H", 0.4115, 0.3449, 0.2354], ["H", 0.7317, 0.6486, 0.2445], ["H", 0.5229, 0.767, 0.2205], ["H", 0.2025, 0.8218, 0.8865], ["H", 0.8358, 0.2914, 0.8919], ["H", 0.2166, 0.9936, 0.9186], ["H", 0.0256, 0.9016, 0.8702]]}, "structure_after_r2scan": {"lattice_angstrom": [[11.424, 0.0, 0.0], [-5.712, 9.894, 0.0], [0.0, 0.0, 27.024]], "sites_fractional": [["W", 0.1868, 0.6868, 0.058], ["Se", 0.8536, 0.3532, 0.9964], ["Se", 0.8541, 0.3527, 0.1197], ["W", 0.3554, 0.02, 0.0586], ["Se", 0.0199, 0.6869, 0.9963], ["Se", 0.0204, 0.6855, 0.1205], ["W", 0.1871, 0.1878, 0.0584], ["Se", 0.8543, 0.8527, 0.9963], ["Se", 0.8529, 0.8526, 0.1204], ["W", 0.3531, 0.5194, 0.0572], ["Se", 0.0208, 0.1865, 0.996], ["Se", 0.0204, 0.1872, 0.1202], ["W", 0.5192, 0.8518, 0.0577], ["Se", 0.1862, 0.5202, 0.9958], ["Se", 0.1872, 0.5197, 0.1196], ["W", 0.5203, 0.3528, 0.0582], ["Se", 0.1869, 0.0196, 0.9981], ["Se", 0.1874, 0.0202, 0.1201], ["W", 0.6873, 0.6866, 0.0581], ["Se", 0.3537, 0.3524, 0.996], ["Se", 0.3538, 0.3544, 0.1197], ["W", 0.8552, 0.0196, 0.0579], ["Se", 0.5209, 0.6864, 0.9958], ["Se", 0.5186, 0.6845, 0.119], ["W", 0.6871, 0.1872, 0.0577], ["Se", 0.3534, 0.8533, 0.9961], ["Se", 0.3537, 0.8522, 0.1202], ["W", 0.8541, 0.5198, 0.0582], ["Se", 0.5201, 0.1865, 0.9961], ["Se", 0.5217, 0.1872, 0.1202], ["W", 0.0191, 0.8517, 0.0588], ["Se", 0.6873, 0.5195, 0.9963], ["Se", 0.6869, 0.5196, 0.1201], ["W", 0.0204, 0.353, 0.0579], ["Se", 0.6875, 0.0196, 0.9963], ["Se", 0.6868, 0.0195, 0.1185], ["O", 0.0016, 0.2892, 0.5159], ["O", 0.2035, 0.4784, 0.8513], ["O", 0.3824, 0.1008, 0.6123], ["O", 0.076, 0.579, 0.4022], ["Ta", 0.6394, 0.2908, 0.8244], ["O", 0.1869, 0.3375, 0.7537], ["O", 0.6594, 0.6567, 0.8157], ["O", 0.0145, 0.3928, 0.2279], ["Al", 0.0529, 0.2782, 0.3361], ["O", 0.4843, 0.3216, 0.2216], ["O", 0.8716, 0.1114, 0.5965], ["Al", 0.8872, 0.5595, 0.7664], ["O", 0.2136, 0.2118, 0.8488], ["O", 0.3814, 0.2799, 0.544], ["Al", 0.0956, 0.437, 0.643], ["O", 0.66, 0.2007, 0.772], ["O", 0.232, 0.0394, 0.7801], ["O", 0.9218, 0.8711, 0.8646], ["O", 0.0947, 0.1551, 0.3217], ["O", 0.7356, 0.2784, 0.8768], ["O", 0.8191, 0.6397, 0.2594], ["O", 0.1624, 0.6709, 0.5003], ["O", 0.8298, 0.5133, 0.7059], ["Ta", 0.9934, 0.9677, 0.3259], ["Al", 0.1105, 0.7486, 0.6443], ["O", 0.202, 0.7508, 0.8589], ["Ta", 0.4227, 0.9636, 0.6022], ["Al", 0.7069, 0.9365, 0.2667], ["O", 0.1879, 0.6932, 0.2569], ["O", 0.6055, 0.9408, 0.3142], ["O", 0.9288, 0.8671, 0.5097], ["O", 0.47, 0.4831, 0.4854], ["O", 0.1433, 0.9454, 0.4487], ["O", 0.4672, 0.5102, 0.6043], ["O", 0.7508, 0.3425, 0.2431], ["O", 0.1177, 0.2829, 0.6506], ["Ta", 0.263, 0.0434, 0.7135], ["O", 0.6844, 0.9272, 0.524], ["O", 0.6823, 0.4506, 0.6126], ["O", 0.7532, 0.0418, 0.6948], ["Al", 0.261, 0.3544, 0.694], ["O", 0.6695, 0.7317, 0.449], ["Ta", 0.4985, 0.015, 0.3274], ["O", 0.3164, 0.886, 0.3339], ["Ta", 0.0659, 0.4897, 0.5256], ["O", 0.4366, 0.4517, 0.8044], ["Ta", 0.578, 0.4619, 0.5614], ["O", 0.0224, 0.3018, 0.3986], ["O", 0.9475, 0.9326, 0.3915], ["Al", 0.9991, 0.9659, 0.4534], ["O", 0.6892, 0.2567, 0.665], ["O", 0.628, 0.8116, 0.2236], ["O", 0.133, 0.4533, 0.3227], ["O", 0.2648, 0.5247, 0.671], ["O", 0.425, 0.9265, 0.5329], ["O", 0.2679, 0.199, 0.6892], ["Al", 0.2758, 0.1247, 0.5723], ["Al", 0.5856, 0.219, 0.7172], ["O", 0.59, 0.7694, 0.6728], ["O", 0.5546, 0.3484, 0.7367], ["Al", 0.639, 0.3278, 0.3753], ["O", 0.1376, 0.8753, 0.6889], ["O", 0.9235, 0.9612, 0.6621], ["O", 0.4353, 0.0667, 0.7078], ["Ta", 0.4396, 0.632, 0.64], ["O", 0.0852, 0.8825, 0.3016], ["O", 0.6254, 0.3644, 0.5139], ["O", 0.642, 0.385, 0.3141], ["Al", 0.1782, 0.8029, 0.2955], ["O", 0.9575, 0.5261, 0.307], ["Al", 0.7693, 0.3508, 0.5205], ["O", 0.5722, 0.1503, 0.3742], ["Al", 0.5778, 0.2801, 0.2589], ["Al", 0.8028, 0.4937, 0.2819], ["Ta", 0.286, 0.9408, 0.4777], ["O", 0.5035, 0.1073, 0.2714], ["O", 0.3263, 0.8392, 0.4321], ["O", 0.4212, 0.7041, 0.4861], ["O", 0.3756, 0.6053, 0.4039], ["Ta", 0.7702, 0.8904, 0.7009], ["O", 0.8421, 0.9251, 0.2907], ["Ta", 0.8367, 0.4425, 0.6444], ["Ta", 0.0972, 0.5664, 0.8493], ["O", 0.4577, 0.2032, 0.8422], ["Ta", 0.4061, 0.301, 0.4666], ["O", 0.2861, 0.8119, 0.6326], ["O", 0.7197, 0.6879, 0.7256], ["O", 0.1771, 0.4696, 0.4722], ["O", 0.4551, 0.7455, 0.5882], ["O", 0.9418, 0.7279, 0.7806], ["O", 0.7348, 0.1827, 0.5187], ["Ta", 0.2554, 0.6438, 0.436], ["O", 0.0405, 0.5694, 0.6529], ["O", 0.1537, 0.4936, 0.5826], ["O", 0.2107, 0.9589, 0.5425], ["O", 0.7336, 0.4734, 0.8028], ["O", 0.8707, 0.657, 0.4492], ["O", 0.4468, 0.4959, 0.7058], ["Al", 0.0829, 0.2815, 0.4565], ["O", 0.886, 0.4357, 0.5706], ["O", 0.8914, 0.2596, 0.317], ["Al", 0.0944, 0.5228, 0.2699], ["O", 0.8372, 0.9321, 0.767], ["Ta", 0.5799, 0.5211, 0.7535], ["Al", 0.8621, 0.2763, 0.253], ["O", 0.9556, 0.0909, 0.4715], ["O", 0.4027, 0.1216, 0.4715], ["O", 0.0058, 0.7587, 0.6001], ["O", 0.1011, 0.0651, 0.5863], ["Al", 0.0348, 0.8875, 0.5614], ["O", 0.9639, 0.4918, 0.8926], ["O", 0.2263, 0.2484, 0.4511], ["O", 0.7773, 0.0996, 0.2342], ["Al", 0.7619, 0.1481, 0.646], ["Al", 0.97, 0.425, 0.3584], ["O", 0.1929, 0.9643, 0.8794], ["O", 0.0105, 0.5262, 0.7881], ["O", 0.7026, 0.6299, 0.5405], ["O", 0.8157, 0.4135, 0.3891], ["O", 0.6008, 0.0302, 0.618], ["Al", 0.2802, 0.1035, 0.8398], ["Ta", 0.8369, 0.1001, 0.5256], ["O", 0.9051, 0.444, 0.4808], ["Al", 0.7823, 0.7113, 0.4843], ["Al", 0.4999, 0.6311, 0.4509], ["Al", 0.5084, 0.8255, 0.5297], ["O", 0.9142, 0.3205, 0.651], ["Ta", 0.8338, 0.7905, 0.8053], ["Al", 0.0158, 0.1166, 0.6283], ["Al", 0.9174, 0.5469, 0.431], ["O", 0.5189, 0.3442, 0.4117], ["Ta", 0.255, 0.3684, 0.8164], ["H", 0.7532, 0.0818, 0.1992], ["H", 0.4467, 0.376, 0.2318], ["H", 0.7502, 0.6566, 0.2473], ["H", 0.5324, 0.7649, 0.2183], ["H", 0.2006, 0.8347, 0.8698], ["H", 0.8272, 0.3565, 0.887], ["H", 0.2064, 0.9838, 0.9147], ["H", 0.018, 0.9059, 0.8737]]}, "definitions": "The barrier for holes is the channel's valence edge less the insulator's, and that for electrons is the insulator's conduction edge less the channel's. By our own rule, the glass's valence edge passes over one filled level for every 20 anions, which in oxides usually puts it 0.2 to 0.7 eV under the highest, and with nitrogen can put it further. Its conduction edge passes over up to as many empty levels that are spread over fewer than ten atoms.", "run_times": ["r²SCAN and HSE06 on the channel in our DFT code, 2 runs (3 to 12 atoms): 24 to 45 s each on 16 vCPUs (AMD EPYC, Intel Xeon).", "melt, quench and vibrations of the glass with PET-MAD, 6 runs (110 atoms): 2,132 to 2,252 s each on 4 vCPUs (AMD EPYC).", "r²SCAN relaxation of the glass in our DFT code, 6 runs (110 atoms): 205 to 323 s each on 16 vCPUs (AMD EPYC, Intel Xeon).", "levels of the glass in our DFT code, once with HSE06 and twice with dielectric-dependent PBE0, 6 runs (110 atoms): 183 to 778 s each on 16 vCPUs (AMD EPYC, Intel Xeon).", "melt and quench of the film with PET-MAD, 16 runs (140 atoms): 968 to 2,696 s each on 4 vCPUs (AMD EPYC, Intel Xeon).", "relaxation of the sheet on the film with PET-MAD and D3, 16 runs (176 atoms): 265 to 704 s each on 4 vCPUs (AMD EPYC, Intel Xeon).", "r²SCAN+rVV10 relaxation of the stack in our DFT code, 16 runs (176 atoms): 73 to 151 s each on 16 vCPUs (AMD EPYC, Intel Xeon)."]}